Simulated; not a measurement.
{"formula": "TlSbSeS", "space_group": "P-1", "property": "Bader charges", "method": {"name": "r²SCAN+rVV10, with Bader's analysis of the density", "program": "our DFT code", "known_error": "In our tests on over 100 crystals, our DFT code's and VASP's mean charges of an element differed by 0.01 e in the median, and by about 0.3 e at most, in perchlorates, where our DFT code's match a calculation with all the electrons."}, "notes": ["A Bader charge is not an oxidation state: in a salt it's usually smaller, and in an alloy it also counts how the atoms share the space.", "Our own script averages the atoms' charges, and gives any maximum of the density on a bond between two like atoms of a non-metal or metalloid to those atoms.", "The values leave out spin–orbit coupling.", "The remaining notes are on the crystal's structure and ground state.", "Without spin–orbit coupling, a narrow gap in r²SCAN+rVV10 of a compound of Sb, Te, Hg or Tl can be too wide as well as too narrow."], "structure": {"cell": {"a": 6.14, "b": 6.333, "c": 7.06, "alpha": 72.11, "beta": 59.8, "gamma": 81.96}, "sites": [["Tl", "2i", 0.1156, 0.3692, 0.2161], ["Sb", "2i", 0.3737, 0.0979, 0.7585], ["Se", "2i", 0.2147, 0.839, 0.2501], ["S", "2i", 0.4432, 0.733, 0.6814]], "relaxed_in": "r²SCAN+rVV10", "starting_structure": "a calculated one, made by putting other elements into a structure from the Materials Project or the Crystallography Open Database and relaxing it with the learned potential PET-OMat"}, "values": {"mean_charges_e": {"Tl": 0.58, "Sb": 1.07, "Se": -0.77, "S": -0.88}, "mean_basin_volumes_Å3": {"Tl": 29.1, "Sb": 24.9, "Se": 31.0, "S": 27.8}}, "ground_state": {"method": "r²SCAN+rVV10", "program": "our DFT code", "energy_above_hull_meV_per_atom": 15, "magnetic_order": "none"}, "repeats": [{"of": "Bader's analysis", "report": ["The program critic2 divided VASP's r²SCAN+rVV10 density of our DFT code's structure among the atoms by Bader's method.", "Bader charges, in e, as each element's mean: Tl +0.58, Sb +1.07, Se −0.77 and S −0.87."]}], "run_times": {"this_property": ["Our DFT code, r²SCAN+rVV10 single point with Bader charges (8 atoms, 180 k-points): 14 s on 16 vCPUs (Intel Xeon)."]}}